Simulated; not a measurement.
{"formula": "ZnV2O4", "space_group": "Cm", "property": "lattice thermal conductivity", "of": {"temperature_K": 300}, "method": {"name": "harmonic phonons by finite displacements in r²SCAN+U", "program": "Our DFT code for the forces and phonopy 4.13 for the interpolation, with our own scripts for the force constants and sums", "known_error": "In our tests of r²SCAN, 11 of 136 crystals with a measured structure had an imaginary mode, and in 7 crystals whose lowest mode was at 20i to 73i cm⁻¹, VASP's lay within 9 cm⁻¹ of it."}, "notes": ["Wavevectors q are in the reciprocal axes of the conventional cell.", "The remaining notes are on the crystal's structure and ground state.", "In our tests on oxides, the gap in r²SCAN with a U missed measured ones by 0.5 eV on average, and was about as often too wide as too narrow.", "r²SCAN+U can choose the wrong magnetic order, or give one to a crystal that really has none.", "With a U, an order of the d orbitals can distort a crystal far more than it really does."], "caution": "Some of these results are doubtful; see the notes after them.", "structure": {"cell": {"a": 10.318, "b": 5.943, "c": 5.945, "beta": 124.68}, "sites": [["Zn", "2a", 0, 0, 0], ["Zn", "2a", 0.3756, 0, 0.1257], ["V", "2a", 0.376, 0, 0.6326], ["V", "2a", 0.7542, 0, 0.26], ["V", "4b", 0.1278, 0.2474, 0.6302], ["O", "2a", 0.13, 0, 0.8544], ["O", "2a", 0.1337, 0, 0.4024], ["O", "2a", 0.6232, 0, 0.8663], ["O", "2a", 0.6251, 0, 0.3994], ["O", "4b", 0.3646, 0.2336, 0.8563], ["O", "4b", 0.3857, 0.2376, 0.3961]], "relaxed_in": "r²SCAN+U (U = 1 eV on V)", "starting_structure": "a calculated one from the Materials Project"}, "values": {"conductivity_W_per_m_K": null}, "ground_state": {"method": "r²SCAN+U", "program": "our DFT code", "energy_above_hull_meV_per_atom": 73, "magnetic_order": "antiferromagnetic"}, "notes_on_the_results": {"notes": ["No conductivity was calculated, since the Boltzmann equation needs every phonon to be real.", "There are imaginary modes at 2 of the 6 wavevectors that were calculated. The lowest calculated mode is 64i cm⁻¹ at q = (1, 0, 1/2). It has 81% of its kinetic energy on O and 19% on V. O moves furthest. So the crystal would distort at 0 K, unless zero-point motion prevents it. Heat can make such a structure stable, which harmonic phonons can't show.", "Its d or f orbitals are ordered, and how its modes split depends on which of their states the search found.", "The remaining notes are on the crystal's structure and ground state.", "The crystal's structure is within 0.1 Å of space group R3m.", "The crystal's relaxation began in space group R3m with 14 atoms in the primitive cell, and didn't keep that symmetry.", "The crystal lies 73 meV per atom above another structure of this formula, one from the Materials Project in space group I4_1/a."]}, "run_times": {"this_property": ["Our DFT code, r²SCAN+U single point, 210 runs (spin-polarised): from 74 s (28 atoms, 96 k-points) to 4.5 min (56 atoms, 48 k-points) on 16 vCPUs, summing to 7.9 h.", "Our DFT code, PBEsol+U single point, 2 runs (28 atoms, 32 k-points, spin-polarised): 28 to 32 s each on 4 vCPUs (AMD EPYC).", "Our DFT code, PBEsol+U single point (28 atoms, 147 k-points, spin-polarised): 33 s on 16 vCPUs (AMD EPYC).", "Our DFT code, PBEsol+U search for the lowest filling of the orbitals (28 atoms, 15 k-points, spin-polarised, light settings): 2.6 min on 4 vCPUs (AMD EPYC).", "Our DFT code, PBEsol+U relaxation (28 atoms, 32 k-points, spin-polarised, 6 steps): 22 s on 16 vCPUs (AMD EPYC).", "Our DFT code, PBEsol+U single point with band energies, 2 runs (28 atoms, 147 k-points, spin-polarised): 17 s (bands at 18 k-points) and 46 s (bands at 79 k-points) on 16 vCPUs (AMD EPYC).", "Our DFT code, PBEsol+U DFPT permittivity and Born charges with their ground state (28 atoms, 81 k-points, 160-point k-mesh for the field's response in a reduced basis, spin-polarised): 8.7 min on 32 vCPUs (AMD EPYC).", "phonopy, phonon spectrum and thermal properties from given force constants (14 atoms): 9 s on 4 vCPUs (AMD EPYC).", "phonopy, phonon density of states from given force constants (14 atoms): 5 s on 4 vCPUs (AMD EPYC).", "Together these used 132 vCPU-hours."]}}